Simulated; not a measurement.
{"material": "amorphous SiO₂/largely crystalline HfO₂ with an oxide layer of 50% Nb and 50% Sc, at 10.9×10¹⁴ cations/cm²", "family": "thinner and thicker dipole layers between amorphous silica and largely crystalline hafnia", "design": {"dopant": "Nb", "codopant": "Sc", "share": 50, "cations": 12}, "added_cations_1e14_per_cm2": {"Nb": 5.44, "Sc": 5.44}, "method": "Learned potentials made this structure. NEP89 quenched the two films, and PET-MAD relaxed them, and then, with every mass set to 25 u, melted the middle of the stack at 5000 K, held it at 3200 K for 4.5 ps, cooled it to 1400 K in 9 ps and then to 100 K, and relaxed it. r²SCAN at 500 eV (PAW, Γ point, dipole correction) then relaxed it for up to 12 steps, towards 0.12 eV/Å. Atoms tagged 0 stayed where the potentials put them, and those tagged 2 moved as one body. The undoped stacks' and crystalline oxides' values were calculated beforehand in the DFT code, with the same PAW files. A threshold shift is the vacuum step of a blank, which is the same stack with a layer of HfO₂, less this stack's. The blank's layer has as many cations as this one. What HSE06 adds to the blank is taken from a blank with eight. No cell was tested for whether bonds still join the silica to the hafnia.", "check_against_measurements": "At this dose the method failed its check. With La, Al and Y, mean shifts from the blank were 0.37 V off, where predicting no shift gives 0.29, though the three came out in the measured order. From the stack with no layer, which wasn't the check's zero, they were 0.20 V off. The measured values were interpolated or scaled from other doses, and the other elements and quantities are unchecked at this one. No measured shift was compared for Nb. Measured with Sc alone, in other stacks: −0.05 V for a whole film of its oxide, with fixed charge taken out (Adachi et al., ECS Transactions 11(4), 157, 2007).", "limits": "There is no silicon channel, gate metal or fixed charge, and the layer was put at the interface by hand. The potentials have no explicit long-range electrostatics. PET-MAD's energies favour large dipoles more than r²SCAN's do, so it probably exaggerates differences between layers. The slab's free faces can set its gap. The melt's height is fixed by an assumed volume for each oxide, which the added thickness mostly repeats.", "note": "This is one small glass. Its step scatters from glass to glass by 0.6 to 1.2 V, depending on the layer, so only the mean of many is a prediction. A state's shares are as the DFT code divides it among the atoms, and another division would give other shares.", "zero_of_the_shifts": "The blank only adds HfO₂ to HfO₂, which should shift nothing, yet its vacuum step lies 0.41 ± 0.05 V from that of the stack with no layer, for an unknown cause. So the zero of these shifts is unsure by about that much, and those from the blank were mostly more negative than the measured ones. This layer's mean shift is negative from the blank and positive from the stack with no layer, so the calculation doesn't show which way it moves a threshold.", "threshold_shift_of_all_cells_V": {"mean": -0.199, "standard_error": 0.065, "cells": 128, "mean_from_the_stack_with_no_layer": 0.211}, "r2SCAN": {"vacuum_step_hafnia_less_silica_eV": -2.29, "slab_gap_eV": 2.754, "highest_filled_state_shares": {"Si": 0.03, "O": 0.94, "Hf": 0.0, "Nb": 0.0, "Sc": 0.02}, "lowest_empty_state_shares": {"Si": 0.01, "O": 0.31, "Hf": 0.02, "Nb": 0.64, "Sc": 0.03}, "threshold_shift_V": 0.774, "largest_force_left_eV_per_angstrom": 0.091, "dopants": {"Nb": {"effective_coordination_number": 4.96, "oxygen_bond_angstrom": 1.944, "share_of_its_oxygens_on_Si": 0.34, "share_of_its_oxygens_on_Hf": 0.45}, "Sc": {"effective_coordination_number": 5.04, "oxygen_bond_angstrom": 2.1, "share_of_its_oxygens_on_Si": 0.61, "share_of_its_oxygens_on_Hf": 0.29}}, "Si_O_Si_bridges": 38, "oxygens_on_one_Si": 21, "O_O_bonds": 0}, "structure_from_the_learned_potentials": {"cell_angstrom": [10.5, 10.5, 31.0], "elements": "Si Si O O O Si O Si Si O O Si O O Si O O O O O O Si O O Si Si Si Si O O O Si O O O O Si O Si O O O O O Si O O O Si O O Si O Si O O Si O O O Si O Si O O O O O Si O Si O Hf O Hf O O O O O O O O O Hf Hf Hf Hf O O O O O O O Hf Hf Hf O O O O O Hf Hf O O O O Hf O Hf O O O Hf O Hf Hf O Hf O O Hf O O O O Hf Hf Hf O Hf O O O O O Hf O Hf O O O O O O Nb O O O Nb Sc Nb Sc Sc Sc Sc O O O O Nb O O O O O O O Nb O O O O O O O Nb Sc", "tags": "110100111011100001001011010000100110001000000011011111000101111100111011111111111121212121222112112221222221222212122122121212212121112121111222111111111111111111111111111111111111", "positions_angstrom": [[7.445, 4.885, 15.205], [5.664, 7.488, 9.698], [6.332, 1.3, 5.4], [0.759, 6.866, 11.545], [5.314, 8.679, 8.608], [4.929, 1.329, 6.254], [2.005, 9.44, 11.778], [8.651, 5.155, 10.312], [10.153, 5.953, 14.588], [9.841, 3.925, 7.128], [7.716, 5.525, 11.6], [4.617, 8.542, 14.726], [10.096, 4.713, 10.874], [1.359, 10.039, 5.647], [8.41, 9.022, 7.595], [3.289, 8.158, 5.827], [5.456, 6.79, 6.624], [8.989, 6.657, 9.646], [3.045, 9.826, 7.84], [9.927, 9.384, 7.166], [4.426, 6.586, 10.219], [8.284, 3.799, 7.589], [2.097, 1.304, 10.663], [3.784, 1.126, 16.129], [10.483, 0.13, 6.292], [9.23, 0.877, 12.49], [7.74, 1.018, 6.175], [6.879, 6.454, 7.318], [4.402, 2.863, 6.334], [0.426, 1.409, 7.162], [10.07, 1.653, 11.326], [3.821, 6.833, 6.606], [3.861, 0.31, 5.564], [4.147, 0.626, 12.445], [9.039, 8.311, 11.696], [8.003, 7.577, 6.99], [0.567, 2.962, 7.554], [3.082, 6.84, 8.085], [0.874, 2.369, 10.671], [7.867, 2.301, 7.161], [8.279, 9.181, 9.187], [9.19, 0.723, 5.421], [6.716, 6.516, 8.938], [3.444, 5.372, 5.98], [4.472, 10.071, 8.613], [1.948, 3.514, 6.979], [9.132, 1.988, 13.774], [4.1, 10.248, 10.151], [2.856, 9.693, 6.21], [7.563, 2.554, 19.88], [6.787, 0.882, 14.612], [3.352, 5.771, 9.259], [6.71, 7.984, 10.884], [7.809, 2.061, 14.82], [8.104, 3.951, 9.181], [0.556, 2.949, 9.172], [3.469, 4.04, 6.93], [0.665, 5.133, 13.608], [7.447, 10.14, 6.957], [7.75, 0.487, 12.034], [2.634, 0.372, 15.26], [1.461, 7.625, 13.983], [1.125, 5.21, 11.325], [1.398, 3.503, 11.792], [3.98, 4.497, 8.435], [5.157, 0.792, 7.788], [1.998, 5.298, 9.93], [9.277, 7.637, 17.634], [3.063, 0.185, 11.352], [7.414, 4.981, 6.893], [8.343, 8.006, 10.294], [9.087, 4.712, 14.888], [7.679, 6.649, 21.52], [2.43, 0.018, 21.59], [7.592, 1.102, 21.499], [4.422, 2.519, 19.937], [9.304, 2.593, 21.899], [4.139, 7.778, 19.753], [8.506, 2.16, 16.308], [8.075, 7.733, 19.828], [6.002, 5.326, 21.852], [9.553, 5.387, 21.415], [2.458, 9.559, 25.591], [5.967, 7.78, 21.919], [2.456, 2.875, 24.065], [2.592, 3.775, 20.084], [5.955, 8.124, 24.071], [9.452, 9.367, 19.709], [4.206, 6.721, 23.585], [6.016, 2.628, 21.958], [9.457, 9.555, 25.596], [7.706, 9.243, 23.778], [2.455, 1.499, 25.538], [9.404, 7.886, 21.996], [9.392, 10.48, 17.896], [4.208, 0.21, 25.163], [2.473, 9.091, 19.99], [9.339, 3.788, 20.193], [2.456, 6.75, 25.541], [0.706, 9.242, 23.775], [0.709, 6.722, 23.584], [6.272, 1.291, 17.696], [0.706, 3.993, 23.773], [5.956, 2.876, 24.066], [7.707, 0.208, 25.164], [2.454, 4.308, 25.592], [7.705, 6.723, 23.585], [2.351, 2.382, 18.259], [4.205, 1.472, 23.582], [7.707, 5.459, 25.164], [0.709, 1.471, 23.58], [9.456, 2.875, 24.065], [3.59, 5.934, 16.817], [5.958, 4.304, 25.594], [5.897, 0.111, 21.652], [4.206, 5.459, 25.166], [7.708, 1.471, 23.581], [4.285, 1.47, 17.978], [0.707, 5.458, 25.163], [9.457, 6.746, 25.538], [0.752, 1.253, 21.446], [4.207, 3.993, 23.777], [2.498, 7.872, 21.812], [9.456, 8.125, 24.069], [3.811, 0.044, 19.395], [4.21, 9.245, 23.774], [9.456, 1.495, 25.534], [0.698, 2.939, 20.278], [2.458, 8.126, 24.068], [4.211, 1.072, 21.447], [0.707, 0.21, 25.161], [2.062, 5.346, 21.215], [4.325, 6.624, 21.437], [3.378, 9.58, 14.588], [5.956, 9.553, 25.6], [9.53, 0.072, 21.384], [9.457, 4.306, 25.592], [2.596, 2.584, 21.86], [5.928, 3.946, 20.435], [7.728, 0.041, 19.666], [0.616, 6.682, 21.539], [5.958, 1.493, 25.533], [7.707, 3.993, 23.775], [5.954, 6.744, 25.54], [4.837, 8.498, 16.37], [9.574, 2.608, 18.408], [4.295, 5.072, 20.013], [7.974, 6.479, 18.27], [0.863, 0.019, 19.559], [6.821, 6.13, 14.486], [6.922, 3.445, 14.725], [2.594, 6.034, 13.967], [0.704, 6.788, 17.898], [2.691, 4.009, 16.888], [9.695, 3.999, 16.874], [7.538, 7.067, 12.889], [6.026, 0.172, 12.964], [1.123, 3.029, 14.013], [5.886, 8.801, 13.758], [1.862, 4.93, 18.361], [7.69, 5.013, 16.844], [2.752, 4.297, 14.903], [0.513, 8.454, 12.52], [1.983, 1.356, 14.144], [4.374, 3.5, 17.364], [0.569, 7.869, 19.842], [0.406, 5.992, 16.055], [2.744, 5.556, 12.272], [10.158, 10.138, 13.035], [9.733, 5.265, 18.556], [4.236, 7.356, 17.736], [0.893, 3.082, 16.214], [4.111, 7.049, 14.299], [7.529, 5.163, 19.835], [9.395, 7.178, 13.901], [6.14, 6.882, 18.055], [1.482, 0.039, 16.367], [2.395, 8.076, 18.018], [8.036, 1.327, 18.19], [0.712, 1.164, 17.699]]}, "structure_after_r2SCAN": {"cell_angstrom": [10.5, 10.5, 31.0], "elements": "Si Si O O O Si O Si Si O O Si O O Si O O O O O O Si O O Si Si Si Si O O O Si O O O O Si O Si O O O O O Si O O O Si O O Si O Si O O Si O O O Si O Si O O O O O Si O Si O Hf O Hf O O O O O O O O O Hf Hf Hf Hf O O O O O O O Hf Hf Hf O O O O O Hf Hf O O O O Hf O Hf O O O Hf O Hf Hf O Hf O O Hf O O O O Hf Hf Hf O Hf O O O O O Hf O Hf O O O O O O Nb O O O Nb Sc Nb Sc Sc Sc Sc O O O O Nb O O O O O O O Nb O O O O O O O Nb Sc", "tags": "110100111011100001001011010000100110001000000011011111000101111100111011111111111121212121222112112221222221222212122122121212212121112121111222111111111111111111111111111111111111", "positions_angstrom": [[7.42, 4.903, 15.087], [5.657, 7.485, 9.688], [6.332, 1.3, 5.4], [0.76, 6.886, 11.509], [5.314, 8.679, 8.608], [4.929, 1.329, 6.254], [1.981, 9.443, 11.762], [8.65, 5.148, 10.303], [10.154, 5.954, 14.466], [9.841, 3.925, 7.128], [7.721, 5.543, 11.59], [4.59, 8.562, 14.599], [10.086, 4.707, 10.886], [1.359, 10.039, 5.647], [8.41, 9.022, 7.595], [3.289, 8.158, 5.827], [5.456, 6.79, 6.624], [8.994, 6.64, 9.625], [3.045, 9.826, 7.84], [9.927, 9.384, 7.166], [4.425, 6.579, 10.215], [8.284, 3.799, 7.589], [2.121, 1.296, 10.611], [3.726, 1.071, 16.027], [10.483, 0.13, 6.292], [9.232, 0.861, 12.438], [7.74, 1.018, 6.175], [6.879, 6.454, 7.318], [4.402, 2.863, 6.334], [0.426, 1.409, 7.162], [10.108, 1.628, 11.305], [3.821, 6.833, 6.606], [3.861, 0.31, 5.564], [4.114, 0.636, 12.434], [9.053, 8.32, 11.65], [8.003, 7.577, 6.99], [0.567, 2.962, 7.554], [3.082, 6.84, 8.085], [0.897, 2.35, 10.638], [7.867, 2.301, 7.161], [8.279, 9.181, 9.187], [9.19, 0.723, 5.421], [6.716, 6.516, 8.938], [3.444, 5.372, 5.98], [4.472, 10.071, 8.613], [1.948, 3.514, 6.979], [9.115, 1.999, 13.694], [4.11, 10.222, 10.16], [2.856, 9.693, 6.21], [7.508, 2.602, 19.724], [6.762, 0.897, 14.508], [3.345, 5.768, 9.255], [6.71, 7.985, 10.872], [7.776, 2.084, 14.701], [8.104, 3.951, 9.181], [0.556, 2.949, 9.172], [3.469, 4.04, 6.93], [0.649, 5.126, 13.485], [7.447, 10.14, 6.957], [7.764, 0.485, 11.943], [2.576, 0.342, 15.133], [1.446, 7.576, 13.962], [1.113, 5.214, 11.317], [1.413, 3.488, 11.752], [3.98, 4.497, 8.435], [5.157, 0.792, 7.788], [1.982, 5.3, 9.917], [9.219, 7.642, 17.435], [3.048, 0.172, 11.332], [7.414, 4.981, 6.893], [8.342, 7.986, 10.261], [9.056, 4.739, 14.762], [7.628, 6.693, 21.358], [2.376, 0.048, 21.445], [7.539, 1.135, 21.337], [4.376, 2.556, 19.78], [9.234, 2.625, 21.748], [4.084, 7.802, 19.602], [8.47, 2.196, 16.193], [8.055, 7.772, 19.666], [5.946, 5.357, 21.697], [9.512, 5.426, 21.263], [2.405, 9.572, 25.436], [5.916, 7.81, 21.759], [2.403, 2.888, 23.911], [2.539, 3.81, 19.938], [5.902, 8.137, 23.916], [9.404, 9.427, 19.537], [4.153, 6.734, 23.43], [5.958, 2.66, 21.805], [9.404, 9.569, 25.441], [7.652, 9.256, 23.624], [2.402, 1.512, 25.383], [9.35, 7.911, 21.85], [9.333, 10.524, 17.739], [4.155, 0.223, 25.008], [2.427, 9.12, 19.832], [9.29, 3.822, 20.057], [2.403, 6.763, 25.386], [0.653, 9.256, 23.62], [0.656, 6.735, 23.429], [6.224, 1.362, 17.564], [0.653, 4.006, 23.618], [5.903, 2.889, 23.911], [7.654, 0.222, 25.009], [2.401, 4.321, 25.437], [7.651, 6.736, 23.43], [2.3, 2.402, 18.126], [4.152, 1.485, 23.427], [7.654, 5.472, 25.009], [0.656, 1.484, 23.425], [9.403, 2.888, 23.91], [3.49, 5.972, 16.63], [5.904, 4.317, 25.44], [5.845, 0.149, 21.498], [4.153, 5.472, 25.011], [7.654, 1.484, 23.426], [4.234, 1.491, 17.843], [0.654, 5.472, 25.008], [9.404, 6.759, 25.383], [0.712, 1.271, 21.28], [4.154, 4.006, 23.622], [2.442, 7.91, 21.665], [9.403, 8.138, 23.915], [3.768, 0.073, 19.263], [4.156, 9.259, 23.619], [9.403, 1.508, 25.379], [0.649, 2.984, 20.152], [2.404, 8.139, 23.913], [4.161, 1.107, 21.29], [0.654, 0.223, 25.007], [2.018, 5.388, 21.069], [4.263, 6.654, 21.274], [3.311, 9.542, 14.477], [5.903, 9.566, 25.445], [9.486, 0.11, 21.23], [9.404, 4.319, 25.438], [2.557, 2.613, 21.707], [5.876, 3.988, 20.285], [7.684, 0.081, 19.516], [0.563, 6.722, 21.385], [5.904, 1.506, 25.378], [7.654, 4.006, 23.621], [5.9, 6.758, 25.386], [4.812, 8.522, 16.249], [9.532, 2.654, 18.282], [4.238, 5.103, 19.866], [7.924, 6.504, 18.119], [0.814, 0.06, 19.403], [6.798, 6.175, 14.419], [6.897, 3.47, 14.591], [2.616, 6.032, 13.928], [0.654, 6.811, 17.763], [2.626, 4.014, 16.752], [9.676, 4.048, 16.744], [7.52, 7.104, 12.821], [6.021, 0.206, 12.837], [1.093, 3.012, 13.876], [5.871, 8.852, 13.665], [1.804, 4.955, 18.233], [7.663, 5.011, 16.732], [2.7, 4.239, 14.792], [0.489, 8.445, 12.497], [1.944, 1.34, 14.025], [4.314, 3.519, 17.2], [0.519, 7.902, 19.682], [0.4, 5.918, 15.945], [2.74, 5.55, 12.241], [10.133, 10.127, 13.029], [9.695, 5.318, 18.434], [4.182, 7.368, 17.578], [0.834, 3.048, 16.104], [4.142, 7.058, 14.167], [7.481, 5.206, 19.693], [9.402, 7.208, 13.833], [6.073, 6.87, 17.93], [1.404, 0.012, 16.216], [2.354, 8.105, 17.876], [7.986, 1.39, 18.039], [0.645, 1.198, 17.502]]}, "run_times": ["melt and quench of 2 cells with the learned potential PET-MAD, 64 runs (180 atoms): 2,268 to 5,567 s each on 4 vCPUs (AMD EPYC, Intel Xeon).", "r²SCAN relaxation, 128 runs (180 atoms): 93 to 1,139 s each on 16 vCPUs (AMD EPYC, Intel Xeon).", "HSE06 single point, 4 runs (180 atoms): 490 to 1,133 s each on 16 vCPUs (AMD EPYC, Intel Xeon)."]}